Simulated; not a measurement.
{"formula": "Ga3O3(PO4)", "space_group": "R3m", "property": "surface energy and band edges", "of": {"face": "(1 0 -1 1)", "terminations": ["2 O, with 2 Ga at 0.73 Å beneath it as cut", "O, with GaO at 0.39 Å beneath it as cut"]}, "method": {"name": "r²SCAN on a slab", "program": "dft"}, "notes": ["The cut breaks 15.8 Ga–O (1.89 to 2.14 Å) bonds per nm², for the two new faces together.", "The slab's two sides differ, so its energy and stress are their means, and any pair of numbers is in the order of the terminations.", "The slab is bare and stoichiometric. A learned potential (PET-OMat) chose its cut.", "The remaining notes are on the crystal's structure and ground state.", "The gap in r²SCAN is typically 20 to 30% too narrow, by our tests."], "caution": "Some of these results are doubtful; see the notes after them.", "structure": {"cell": {"a": 7.904, "c": 6.739}, "sites": [["Ga", "9b", 0.1299, 0.8701, 0], ["P", "3a", 0, 0, 0.5894], ["O", "3a", 0, 0, 0.8238], ["O", "9b", 0.207, 0.793, 0.772], ["O", "9b", 0.2265, 0.7735, 0.1965]], "relaxed_in": "r²SCAN", "starting_structure": "a measured one from the Crystallography Open Database", "slab": {"atoms": 110, "thickness_A": 24.0, "surface_cell": {"a": 5.09, "b": 10.17, "gamma": 78.0}}}, "values": {"mean_surface_energy_J_per_m2": null, "ionisation_energy_eV": null, "electron_affinity_eV": null}, "ground_state": {"method": "r²SCAN", "program": "dft", "energy_above_hull_meV_per_atom": 0, "magnetic_order": "none"}, "notes_on_the_results": {"notes": ["As cut, the slab has an electric field inside, from a polar cut or from charge that passes between its sides, and it wasn't relaxed. Another termination of this face needn't have one. Such a field tilts a slab's levels, and makes its energy depend on its thickness. So its figures are unreliable, and none is given as a value."], "on_the_method": {"known_error": "None applies, since it gives no value."}}, "run_times": {"this_property": ["The learned potential PET-OMat, first guess at the structure, which DFT may not use (11 atoms): 14 s on 4 vCPUs (Intel Xeon).", "The learned potential PET-OMat, screening and relaxations of candidate slabs, 5 runs (at most 128 atoms): from 1.7 min (1 face) to 7.7 min (13 faces) on 16 vCPUs, summing to 19 min.", "r²SCAN single point, 21 runs: from 24 s (55 atoms, 16 k-points, cell with vacuum) to 9.8 min (132 atoms, 45 k-points, cell with vacuum) on 16 vCPUs (AMD EPYC), summing to 50 min.", "r²SCAN single point, 9 runs: from 13 s (11 atoms, 96 k-points) to 31 s (22 atoms, 63 k-points) on 4 vCPUs, summing to 2.9 min.", "r²SCAN relaxation in a fixed cell (33 atoms, 12 k-points, cell with vacuum, 6 steps): 2.0 min on 4 vCPUs (Intel Xeon Platinum 8488C).", "r²SCAN relaxation in a fixed cell (55 atoms, 12 k-points, cell with vacuum, 6 steps): 35 s on 16 vCPUs (AMD EPYC).", "r²SCAN single point with band energies (55 atoms, 16 k-points, bands at 29 k-points, cell with vacuum): 55 s on 16 vCPUs (AMD EPYC).", "r²SCAN single point with band energies, 2 runs (11 atoms, bands at 1 k-point): 7 s (4×4×4 k-mesh) and 8 s (54 k-points) on 4 vCPUs (AMD EPYC).", "HSE06 single point with band energies (11 atoms, 54 k-points, bands at 3 k-points): 10 s on 16 vCPUs (AMD EPYC).", "HSE06 single point (33 atoms, 6 k-points, cell with vacuum): 2.8 min on 16 vCPUs (AMD EPYC).", "Together these used 20 vCPU-hours.", "These runs were for 8 cuts of its faces together."]}}